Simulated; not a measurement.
{"formula": "Ca2YNbO6", "space_group": "C2/m", "property": "elastic stiffness", "method": {"name": "r²SCAN, from the stresses under strains of about 1% with the atoms relaxed, at 0 K", "program": "dft", "known_error": "In our tests of r²SCAN on semiconductors and insulators without moments, the bulk modulus was typically 6% from the measured one (167 crystals), and the shear modulus 4%, mostly too high (57)."}, "notes": ["The constants are the independent ones, in Voigt's notation, with x along a and y in the plane of a and b.", "The first three moduli are a polycrystal's, as Hill's means of Reuss's and Voigt's bounds, and they give the sound speeds and the Debye temperature. The hydrostatic bulk modulus is a single crystal's, in the limit of zero pressure. The minimum conductivity is Cahill's estimate of what vibrations alone would carry in the same solid fully disordered, at high temperature, and isn't the crystal's.", "An elastically stable crystal can still have unstable vibrations.", "The remaining notes are on the crystal's structure and ground state.", "In a wide-gap oxide of Ti, V, Nb, Ta, Mo or W, the gap in r²SCAN is typically 0 to 15% below the measured edge of absorption, by our tests."], "caution": "The crystal's structure or ground state is in some doubt; see the notes after the results.", "structure": {"cell": {"a": 9.787, "b": 5.775, "c": 5.695, "beta": 124.26}, "sites": [["Ca", "4i", 0.2479, 0, 0.7188], ["Y", "2a", 0, 0, 0], ["Nb", "2d", 0, 0.5, 0.5], ["O", "4i", 0.2697, 0, 0.1468], ["O", "8j", 0.0693, 0.2605, 0.336]], "relaxed_in": "r²SCAN", "starting_structure": "a calculated one from the Alexandria database"}, "values": {"bulk_modulus_GPa": 154, "shear_modulus_GPa": 75.4, "young_modulus_GPa": 194, "poisson_ratio": 0.29, "elastically_stable": true, "elastic_constants_GPa": {"C11": 275, "C12": 68.0, "C13": 113, "C22": 256, "C23": 118, "C33": 270, "C44": 96.5, "C55": 83.1, "C66": 47.0, "C15": 3.9, "C25": -13.8, "C35": -23.6, "C46": -1.9}, "density_g_per_cm3": 4.47, "hydrostatic_bulk_modulus_GPa": 152, "bulk_modulus_bounds_GPa": [152, 155], "shear_modulus_bounds_GPa": [72.0, 78.8], "universal_anisotropy_index": 0.48, "bulk_over_shear_modulus": 2.04, "young_moduli_along_x_y_z_GPa": [224, 202, 185], "linear_compressibilities_along_x_y_z_per_TPa": [2.3, 2.56, 1.7], "longitudinal_sound_speed_km_per_s": 7.54, "transverse_sound_speed_km_per_s": 4.11, "mean_sound_speed_km_per_s": 4.58, "debye_temperature_K": 576, "minimum_lattice_thermal_conductivity_W_per_m_K": 1.6}, "ground_state": {"method": "r²SCAN", "program": "dft", "energy_above_hull_meV_per_atom": 41, "magnetic_order": "none"}, "notes_on_the_results": {"notes": ["The remaining notes are on the crystal's structure and ground state.", "Another structure of this formula, one from the Materials Project in space group P2_1/c, lies 31 meV per atom below the crystal."]}, "run_times": {"this_property": ["r²SCAN relaxation in a fixed cell for the elastic constants, 9 runs (10 atoms, 5×5×5 k-mesh): from 6 s (1 step) to 17 s (4 steps) on 16 vCPUs, summing to 1.8 min."]}}